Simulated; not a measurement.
{"formula": "KH3Se2O8", "space_group": "P2_1/c", "property": "point defect", "of": {"defect": "C on O's site", "site": ["O", "4e", 0.2497, 0.7098, 0.5442]}, "method": {"name": "r²SCAN supercell at one k-point, searched from several starting structures in PBEsol, corrected for its size, and set against HSE06's band edges", "program": "VASP 6.6.1, with our DFT code for the band edges and the permittivity, and pydefect 0.10.1 for the correction", "known_error": "Twenty-four acceptors' levels were 0.26 eV from measured ones on average, and mostly too deep; formation energies were 0.5 eV off for Schottky and Frenkel pairs, nearly all in halides, and a like calculation of neutral oxygen vacancies was 0.8 eV off."}, "notes": ["The remaining notes are on the crystal's structure and ground state.", "The gap in r²SCAN is typically 20 to 30% too narrow, by our tests."], "caution": "Some of these results are doubtful; see the notes after them.", "structure": {"cell": {"a": 7.87, "b": 11.998, "c": 8.688, "beta": 111.07}, "sites": [["K", "4e", 0.1343, 0.2473, 0.0471], ["H", "4e", 0.2288, 0.5744, 0.4996], ["H", "4e", 0.2602, 0.6254, 0.8465], ["H", "4e", 0.3504, 0.571, 0.2029], ["Se", "4e", 0.0564, 0.4996, 0.2549], ["Se", "4e", 0.4315, 0.7163, 0.0763], ["O", "4e", 0.0485, 0.62, 0.7645], ["O", "4e", 0.0697, 0.1095, 0.278], ["O", "4e", 0.192, 0.0041, 0.649], ["O", "4e", 0.1933, 0.4964, 0.4625], ["O", "4e", 0.2497, 0.7098, 0.5442], ["O", "4e", 0.3782, 0.2206, 0.8802], ["O", "4e", 0.3975, 0.6345, 0.9066], ["O", "4e", 0.46, 0.626, 0.2347]], "relaxed_in": "r²SCAN", "starting_structure": "a measured one from the Crystallography Open Database"}, "values": {"stable_charges": null, "transition_levels": null, "formation_energy_with_fermi_level_at_valence_band_top_eV": null, "formation_energy_with_fermi_level_in_mid_gap_eV": null}, "ground_state": {"method": "r²SCAN", "program": "our DFT code", "energy_above_hull_meV_per_atom": 2, "magnetic_order": "none"}, "notes_on_the_results": {"notes": ["Charges from +2 to −2 were calculated, in a supercell of 112 atoms whose images lie 9.4 Å apart. There, at one mean-value k-point, away from Γ, VASP relaxed 18 defect structures with PBEsol, and then, with r²SCAN, the best at each charge that the defect held. A relaxation stops, often at its first step in the second functional, once it is predicted to gain under 4 meV more in the first or 8 meV in the second, and that gain is counted. One that runs out of steps may have up to 50 meV left. The size correction (after Kumagai and Oba) uses a static permittivity of 4.6 to 5.8 by axis. Of three sites it is on the one that is lowest at a charge of −2, by 3.04 and 4.37 eV in PBEsol. Its other charges were started only there, and on another site its levels may differ. Of the eight sites that O has, only three were calculated.", "The band edges are HSE06's, by our DFT code, 5.8 eV apart. Aligned by the mean electrostatic potential, HSE06's valence-band top lies 0.84 eV below r²SCAN's, and its conduction-band bottom 0.51 eV above r²SCAN's, whose gap is 4.48 eV with the supercell's settings. Unless it is said below, a deep level stays put while those edges move, so its depth changes by that edge's shift.", "The defect's levels aren't settled, since at a charge of 0 a run didn't finish or didn't settle, and at a charge of +2 and −2 the whole cell rearranged.", "The study goes on without counting those runs of the defect, so none of the numbers below is settled. That leaves no calculated state at a charge of +2, though one there may be stable. It may lie far lower, so any formation energy below may be far too high, and any charge beyond those that were calculated is a guess. As the Fermi level rises through the gap, the defect's charge goes from 0 to −2. (0/−2) lies 5.04 eV above the valence-band top and 0.78 eV below the conduction-band bottom. It takes more than one electron at once, but there the charge −1 lies 0.05 eV higher with its hole self-trapped (and its self-interaction taken out), so near that a negative U isn't shown.", "At a charge of −2, it has 1 H at 1.11 Å, where O had 1 Se at 1.62 Å and 1 H at 1.66 Å (of which 1 Se is now 1.91 Å away), and one O atom has moved 1.6 Å towards the defect's site. At a charge of 0, it has 1 O at 1.14 Å, where O had 1 Se at 1.62 Å and 1 H at 1.66 Å (of which 1 H is now 1.89 Å away and 1 Se is now 3.13 Å away), and lies 2.4 Å off the site, and one H atom has moved 1.7 Å away from the defect's site.", "Formation energy, not settled: 5.48 eV with the Fermi level in mid-gap (5.48 eV at the valence-band top and 3.91 eV at the conduction-band bottom), with chemical potentials, counted from the elements at 0 K, of −4.09 eV for C and 0.00 eV for O, in equilibrium with solid CO₂ from the Materials Project. By these energies the crystal can't form from H₂ and O₂ at 1000 K and 1 bar (−0.71 eV for H and −1.10 eV for O), so the growth that needs the least of those gases is taken, whether or not it is the best.", "At a charge of −1 the defect can capture an electron from the conduction-band bottom, which frees 0.83 eV. Its luminescence isn't settled, since its levels aren't, so these numbers are only for information. The atoms then move, by 3.6 amu^½ Å in mass-weighted distance, and give 1.16 eV to phonons, which is more than that, so it gives off no light. Of that relaxation, 0.34 eV is the correction for the cell's size, mostly for the ions' polarisation beyond it. The motion and its forces are only those within the cell. By the forces that set off that motion, the phonons' mean energy is 126 meV, and so the Huang–Rhys factor is 9.2. The two states' parabolas cross 0.02 eV up, which is the classical barrier to capture without light. Any error in HSE06's gap passes into these energies. This capture is at the level (−1/−2), 4.99 eV above the valence-band top and 0.83 eV below the conduction-band bottom. That isn't among the levels above, since the state at a charge of −1 misses being stable by 0.05 eV where it comes nearest. In that state the hole traps itself. 39% of its orbital is on one C, with 38% in all on two O and 9% on one Se nearby. The C's bond to H, of 1.11 Å, shortens by 0.01 Å, its bond to Se, of 1.91 Å, shortens by 0.03 Å, and its bond to K, of 3.09 Å, lengthens by 0.21 Å. The C moves 0.25 Å relative to those neighbours.", "At a charge of +2, 0 and −2 at least one starting structure didn't settle, or rearranged the whole cell, and is left out. At a charge of +1, r²SCAN's own state would be stable. It is left out, since this method can't put a further hole's energy on the same footing as the trapped first one's, so the defect may well turn positive. Not every starting structure settled in the search for a distortion that traps a hole at a charge of −2, so a lower state at a charge of −1 may have been missed.", "These further numbers aren't settled. States at a charge of +2 and −2 aren't counted, since the whole cell rearranged. If they are counted, then by r²SCAN's own states, at +2, +1, 0, −1 and −2, without the trapped one, (+2/0) lies 2.09 eV above the valence-band top, and (0/−2) lies 2.53 eV below the conduction-band bottom.", "At a charge of 0 it has moved so far that it is really an interstitial beside a vacancy. Only the nearest neighbours are listed, so longer bonds may be left out."]}, "run_times": {"this_property": ["Our DFT code, r²SCAN single point (56 atoms, 12 k-points): 16 s on 16 vCPUs (Intel Xeon).", "Our DFT code, HSE06 single point with band energies (56 atoms, 8 k-points, bands at 1 k-point): 4.1 min on 32 vCPUs (Intel Xeon).", "Our DFT code, r²SCAN single point with band energies (56 atoms, 24 k-points, bands at 4 k-points): 23 s on 16 vCPUs (Intel Xeon).", "Our DFT code, r²SCAN DFPT Γ-point phonons, permittivity and Born charges with their ground state (56 atoms, 12 k-points, further k-points of its own for the field's response): 4.4 min on 16 vCPUs (Intel Xeon).", "pydefect, finite-size charge corrections, 29 runs: 2 to 14 s each on 4 vCPUs, summing to 1.9 min.", "Its runs, timed or not, include those on the perfect crystal, and any on an element, but not those behind its hull of competing phases."]}}